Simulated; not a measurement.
{"formula": "Na2CrV2Se6", "space_group": "C2/m", "property": "band gap", "method": {"name": "HSE06, without phonons or spin–orbit coupling", "program": "dft", "known_error": "In our tests HSE06 left no gap in two magnets that are measured to have one of about 1 eV or more."}, "notes": ["The calculation keeps the crystal's symmetry, so it could miss a gap that needs orbitals or charges to order, or atoms to pair.", "The remaining notes are on the crystal's structure and ground state.", "Without a U, r²SCAN can turn an insulating sulfide or selenide with moments into a metal, as r²SCAN did GaV₄S₈ in our tests, though most such metals had no gap in HSE06 either.", "r²SCAN can give a metal moments that are too large, or that the real one lacks, and can choose the wrong order."], "caution": "Some of these results are doubtful; see the notes after them.", "values": {"band_gap_eV": 0.0}, "structure": {"cell": {"a": 6.238, "b": 11.034, "c": 7.382, "beta": 108.02}, "sites": [["Na", "4g", 0, 0.1591, 0], ["Cr", "2c", 0, 0, 0.5], ["V", "4h", 0, 0.3212, 0.5], ["Se", "4i", 0.2662, 0, 0.3054], ["Se", "8j", 0.2434, 0.1629, 0.71]], "relaxed_in": "r²SCAN", "starting_structure": "a calculated one, made by putting other elements into a structure from the Materials Project or the Crystallography Open Database and relaxing it with the learned potential PET-OMat"}, "ground_state": {"method": "r²SCAN", "program": "dft", "energy_above_hull_meV_per_atom": 28, "band_gap_eV": 0.0, "magnetic_order": "ferromagnetic", "kind_of_order_is_decided_in_this_method": false}, "notes_on_the_results": {"notes": ["Neither spin has a gap at the Fermi level in HSE06.", "HSE06's state is the lower of two that were found with the d or f orbitals filled differently, by 2 meV per atom.", "The remaining notes are on the crystal's structure and ground state.", "The magnetic order is undecided, since the lowest states are too close to rank with confidence."]}, "run_times": {"this_property": ["HSE06 single point with band energies, 2 runs (11 atoms, 80 k-points, bands at 13 k-points, spin-polarised): 90 s to 2.8 min each on 16 vCPUs.", "PBEsol+U single point, 6 runs (11 atoms, 12 k-points, spin-polarised): 7 to 13 s each on 4 vCPUs (AMD EPYC), summing to 64 s.", "PBEsol+U search for the lowest filling of the orbitals (11 atoms, 12 k-points, spin-polarised, light settings): 89 s on 4 vCPUs (AMD EPYC).", "Together these used 78 vCPU-minutes."]}}